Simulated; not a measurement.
{"formula": "Li5TlO4", "space_group": "P4_2/nmc", "property": "point defect", "of": {"defect": "interstitial H"}, "method": {"name": "HSE06 supercell at one k-point, with the atoms held where r²SCAN left them after a search in PBEsol, and corrected for its size", "program": "VASP 6.6.1, with our DFT code for the band gap and the permittivities, and pydefect 0.10.1 for the correction"}, "notes": ["Charges from +1 to −1 were calculated, in a supercell of 160 atoms whose images lie 9.4 Å apart. There, at one mean-value k-point, away from Γ, VASP relaxed eleven defect structures with PBEsol, and then, with r²SCAN, the best at each charge that the defect held. A relaxation stops, often at its first step in the second functional, once it is predicted to gain under 4 meV more in the first or 8 meV in the second, and that gain is counted. One that runs out of steps may have up to 50 meV left. The size correction (after Kumagai and Oba) uses a static permittivity of 9.1 to 12.4 by axis.", "VASP then ran HSE06 on four of the defect's structures and on the perfect cell, with the atoms held. Those are the states that were stable in r²SCAN or might become so, and the hybrid hasn't tested any other charge. The valence-band top is the perfect cell's highest level, moved by r²SCAN's step from its k-point to the true top, and the gap of 3.3 eV is HSE06's by our DFT code. These values leave out spin–orbit coupling, which hardly changes the ground state's gap.", "Only its likeliest places were calculated, so a lower one may have been missed. Only the nearest neighbours are listed, so longer bonds may be left out.", "In such a compound of Tl, HSE06's gap may be too wide as well as too narrow, and the levels' depths err with it.", "The remaining notes are on the crystal's structure and ground state.", "The gap in r²SCAN is typically 20 to 30% too narrow, by our tests."], "caution": "Some of these results are doubtful; see the notes after them.", "values": {"host_band_gap_eV": 3.3, "stable_charges": null, "transition_levels": [{"charges": "+1/0", "above_valence_band_eV": null, "below_conduction_band_eV": null}, {"charges": "0/-1", "above_valence_band_eV": null, "below_conduction_band_eV": null}]}, "structure": {"origin_choice": 2, "cell": {"a": 13.197, "c": 4.707}, "sites": [["Li", "2a", 0.75, 0.25, 0.75], ["Li", "2b", 0.75, 0.25, 0.25], ["Li", "4d", 0.25, 0.25, 0.1543], ["Li", "8f", -0.0113, 0.0113, 0.25], ["Li", "8f", 0.1204, 0.8796, 0.25], ["Li", "16h", 0.11, 0.1413, 0.6849], ["Tl", "8g", 0.25, 0.5231, 0.7113], ["O", "8g", 0.25, 0.1338, 0.9117], ["O", "8g", 0.25, 0.6359, 0.0238], ["O", "16h", 0.0101, 0.1143, 0.9699]], "relaxed_in": "r²SCAN", "starting_structure": "a measured one from the Crystallography Open Database"}, "ground_state": {"method": "r²SCAN", "program": "our DFT code", "energy_above_hull_meV_per_atom": 0, "magnetic_order": "none"}, "notes_on_the_results": {"notes": ["As the Fermi level rises through the gap, the defect's charge seems to go from +1 to 0, then −1. (+1/0) isn't settled: at a charge of 0, the study in r²SCAN, with self-interaction taken out, traps its electron, and the hybrid binds it less than that study does, and by under 0.6 eV if at all, on a structure from that study. Whatever that state's energy, the charges +1 and −1 cross 3.09 eV above the valence-band top and 0.21 eV below the conduction-band bottom, so the donor level is at least that deep. (0/−1) isn't settled: at a charge of 0, the study in r²SCAN, with self-interaction taken out, traps its electron, and the hybrid binds it less than that study does, and by under 0.6 eV if at all, on a structure from that study. The charge of −1 may not be stable at all, since the state at a charge of 0 may lie lower.", "Counting from the valence-band top, the study from r²SCAN's energies, in the same gap, has (+1/0) at 2.35 eV. That study's energy at a charge of 0 isn't plain r²SCAN's, whose self-interaction tends to spread a carrier. The trapped electron's energy is taken from its orbital, as calculated in the same structure without that carrier. Not all of that study's levels are settled.", "At a charge of +1, it has 1 O at 0.98 Å. At a charge of −1, it has 1 O at 0.96 Å.", "At a charge of −1, HSE06 leaves a force of 0.7 eV/Å, net of any in the perfect cell, on an atom, so that state might gain up to some tenths of an eV by relaxing. With self-interaction taken out, the study in r²SCAN traps an electron 0.96 eV from the conduction-band bottom, at a charge of 0. Methods can differ by half an eV or more on such a carrier, even on one structure.", "In r²SCAN the lowest state at a charge of −1 came from the proton's own structure, and lies 1.79 eV below the best from the other starting structures. From +1 to that state the H stays bonded to O, and one Tl–O bond lengthens from 2.30 to 2.67 Å.", "These further numbers aren't settled. A state at a charge of 0 isn't counted, since a carrier is bound less than in r²SCAN with its self-interaction taken out. If it is counted, then by HSE06's own states, at +1, 0 and −1, (+1/0) lies 0.37 eV below the conduction-band bottom, and (0/−1) lies 0.06 eV below the conduction-band bottom.", "No starting structure put a second electron into the first one's distortion, so a state with two may lie lower than any here, which would deepen its level or add one."], "on_the_method": {"known_error": "This sort of defect wasn't checked systematically, but donors' levels deeper than 0.1 eV were 0.3 eV from measured ones on average, and anion vacancies' 0.5 eV."}}, "run_times": {"this_property": ["Our DFT code, HSE06 single point with band energies (80 atoms, 12 k-points, bands at 2 k-points): 6.7 min on 32 vCPUs (Intel Xeon).", "Our DFT code, r²SCAN single point with band energies (80 atoms, 32 k-points, bands at 4 k-points): 31 s on 16 vCPUs (Intel Xeon).", "Our DFT code, r²SCAN DFPT Γ-point phonons, permittivity and Born charges with their ground state (80 atoms, 16 k-points, further k-points of its own for the field's response): 6.9 min on 16 vCPUs (Intel Xeon).", "pydefect, finite-size charge corrections, 21 runs: 2 to 10 s each on 4 vCPUs, summing to 87 s.", "Its runs, timed or not, include those on the perfect crystal, and the semilocal search for the defect's structures."]}}